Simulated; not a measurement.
{"material": "HfO2 with La on 12.5% of the cation sites and compensating vacancies on 3.12% of the O sites, with the dopants in quasi-random arrangement 3, stress-free", "series": ["HfO2 with 4 La on cation sites and 2 anion vacancies, in a cell of 32 formula units, stress-free: the dopants' arrangement changes", "HfO2 with 4 X on cation sites and 2 anion vacancies, in a cell of 32 formula units, with the dopants in quasi-random arrangement 3, stress-free: the element X changes", "HfO2 with 2n La on cation sites and n anion vacancies, in a cell of 32 formula units, with the dopants in quasi-random arrangement 3, stress-free: the number n changes"], "method": "Plane-wave PAW DFT in our DFT code, with static nuclei, in a neutral periodic cell of 32 formula units, Hf28La4O62. Structures were searched with the learned potential PET-MAD, which also proposed the steps, and relaxed on r²SCAN+rVV10's forces at the k-point (¼, ¼, ¼). Values in r²SCAN, PBEsol and LDA are each relaxed again in that functional, on its own lattice, and HSE06's are single points on the r²SCAN+rVV10 structures. Energies, gaps and charges are taken on four k-points that include Γ, after a search for lower electronic states, which also tries spin in the main method, and in the others if the gap is narrow. A gap is between the last filled and the first empty level there, a defect's included. The smooth cutoff is centred at 570 eV, or 510 eV in HSE06. The cell's edges are free and its angles held. The polar phase's long axis is a, its polar and spacer layers alternate along b, and its polar axis is c. Space groups are those of the pure oxides. The starting state was tested for a plateau by relaxing its atoms further, towards 0.001 eV/Å, and then its cell if they moved, and any fall of over 0.5 meV per formula unit was kept. The reversed states and any minimum on a route weren't tested so. The cations are in one fixed quasi-random arrangement. Coordinations are Hoppe's effective ones, with their weighted bond lengths. The dopants' and vacancies' sites aren't searched again in the reversed state, so it can differ in energy. Uniform reversal is a climbing elastic band on which the rows of anions along c are held in step, as is the ions' net shift along a and b. The atoms are otherwise free. A barrier is its top over the starting state. That top wasn't tested for a second unstable direction, so a lower way may lie beside it. The polarisation is half the charge that a reversal moves along c, by Berry phases. Those phases, and the images' and the reversed state's energies, are at (¼, ¼, ¼). The steepest slope is the field along c at which the band's own path would run downhill throughout. Nothing is relaxed in a field, so it only estimates the intrinsic coercive field. Real films switch by nuclei and moving walls, at lower fields. The free path holds no atoms, and its barrier depends on the cell's size. It was searched with PET-MAD, on which its way between the saddles rests. The other methods have only the saddle that is highest in the main one.", "known_errors": ["The checks against measurements give mean differences, for r²SCAN+rVV10 unless another method is named. Our marks were set beforehand. A value's is in brackets, and changes between compositions or stresses have to be within 50% of their size, with 80% going the right way.", "The polarisation by the tetragonal route, against spontaneous ones inferred from Y-doped HfO2 films: 12% off on 3 values (mark 20%). This met our marks.", "That polarisation, against √3 times the remanent one of (111) HfO2 films with Ce, Y or Zr: 2.1 times as large on 5 values (mark 20%); the changes are 46% off; 2 of 2 go the right way. This missed our marks. A remanent value counts only the part of a film that is polar and switches.", "The steepest slope of a uniform reversal's energy against its polarisation, on the route where it's least, against the coercive fields along c of (111) HfO2 films with Ce, Y or Zr: 7.7 times as large on 5 values (mark 50%). This missed our marks. Films switch by nuclei and moving walls.", "Barriers have no measured values. Other dopants weren't checked, nor the effects of vacancies or strain.", "VASP's r²SCAN+rVV10 differs by 4% on 22 barriers (of 74 meV per formula unit on average).", "In undoped crystals, on 24 barriers (of 106 meV per formula unit on average), the differences from the RPA are 5% for r²SCAN+rVV10, 7% for r²SCAN, 5% for PBEsol, 9% for LDA and 12% for HSE06.", "The free path is searched twice, the second time harder, and the lower sound one is kept. ", "Our DFT code warns that the Berry phases' mesh is coarse, but 2×2×4 k-points changed 15 polarisations by 0.3% at most.", "Another quasi-random arrangement of the dopants changed 48 uniform barriers by 11% on average, and 37 meV per formula unit at most."], "doubts": ["Some of these results are doubtful; see the notes after them."], "starting_state": {"r²SCAN+rVV10": {"a_b_c_A": [5.256, 5.113, 5.15], "volume_per_cation_site_A3": 34.6, "by_element": {"La": {"coordination": 6.7, "bond_A": 2.405, "bader_charge_e": 2.13}, "Hf": {"coordination": 6.5, "bond_A": 2.126, "bader_charge_e": 2.72}, "O": {"coordination": 3.2, "bond_A": 2.137, "bader_charge_e": -1.37}}, "mean_anion_shifts_from_fluorite_A": {"tetragonal_along_a": 0.328, "polar_along_c": 0.224, "antipolar_along_c": 0.229}}, "gap_eV": {"r²SCAN+rVV10": 4.08, "HSE06": 5.21}}, "uniform_reversal": {"by the tetragonal structure": {"motion": "The threefold oxygens go back through their fluorite sites, and the same layers end polar.", "no_band_to_a_reversed_state": "In r²SCAN+rVV10 the reversed state relaxed to a structure nearer to the tetragonal phase. It ended 0.34 Å rms from the pure tetragonal phase, with 3 atoms over 0.7 Å from its sites, and 47% of the way to the polar phase.", "r²SCAN+rVV10": {"tetragonal_minimum": "a distorted one, in which only 48% of the Hf and Zr that could have eight bonds keep them", "anions'_mean_travel_against_the_cations_A": 0.238, "effective_charge_of_an_anion_over_that_travel_e": -1.96, "images": {"charge_switched_uC_per_cm2": [0.0, 3.8, 12.1, 23.2, 29.3, 35.7, 42.0], "energy_meV_per_formula_unit": [0.0, 4.2, 17.4, 24.1, 20.4, 7.8, -8.4], "largest_force_left_eV_per_A": 0.04}}, "top": {"r²SCAN+rVV10": {"a_b_c_A": [5.205, 5.133, 5.152], "volume_per_cation_site_A3": 34.41, "by_element": {"La": {"coordination": 7.1, "bond_A": 2.412, "bader_charge_e": 2.13}, "Hf": {"coordination": 6.5, "bond_A": 2.131, "bader_charge_e": 2.73}, "O": {"coordination": 3.2, "bond_A": 2.145, "bader_charge_e": -1.37}}, "mean_anion_shifts_from_fluorite_A": {"tetragonal_along_a": 0.254, "polar_along_c": 0.088, "antipolar_along_c": 0.099}}, "gap_eV": {"r²SCAN+rVV10": 4.19, "HSE06": 5.36}}}, "with the layers changing roles": {"motion": "The spacer layers turn polar as the polar ones turn into spacers. Halfway is the Pbcn structure, or the tetragonal one where the antipolar shift vanishes.", "barrier_meV_per_formula_unit": {"r²SCAN+rVV10": 118.0, "HSE06": 76.4}, "HSE06_along_the_band": {"about": "The r²SCAN+rVV10 top is image 6, where the start is 0. HSE06 was run on each inner image whose r²SCAN+rVV10 energy over the start is positive and exceeds 80% of HSE06's at that top, and its highest counts as its top. Its own path wasn't relaxed.", "energy_by_image_meV_per_formula_unit": {"3": 62.0, "4": 76.4, "5": 71.9, "6": 62.1, "7": 73.0, "8": 73.2, "9": 59.3}}, "another_way": "In r²SCAN+rVV10 this band keeps an antipolar shift halfway, as the Pbcn structure does. A second band to the same state, begun by the tetragonal structure, has a barrier of 43.1 meV per formula unit. So this route's other values aren't for the lowest way to that state. It's also under the other routes' barriers to reversal.", "polarisation_uC_per_cm2": {"r²SCAN+rVV10": 41.3, "r²SCAN": 40.0, "PBEsol": 41.1, "LDA": 41.4}, "reversed_state's_energy_meV_per_formula_unit": {"r²SCAN+rVV10": 26.7, "r²SCAN": 24.2, "PBEsol": 25.9, "LDA": 31.3}, "no_field": "In r²SCAN+rVV10, r²SCAN, PBEsol and LDA the band takes another way, or is too irregular for one.", "antipolar_shift_near_halfway_A": {"r²SCAN+rVV10": 0.25, "r²SCAN": 0.08, "PBEsol": 0.04, "LDA": 0.01}, "r²SCAN+rVV10": {"anions'_mean_travel_against_the_cations_A": 0.464, "effective_charge_of_an_anion_over_that_travel_e": -1.98, "images": {"charge_switched_uC_per_cm2": [0.0, 6.3, 15.9, 30.5, 43.8, 47.8, 45.1, 49.0, 55.5, 64.5, 74.2, 79.3, 82.5], "energy_meV_per_formula_unit": [0.0, 13.9, 40.9, 76.5, 104.3, 116.8, 118.0, 116.4, 102.5, 76.4, 46.7, 33.9, 26.7], "largest_force_left_eV_per_A": 0.08}}, "top": {"r²SCAN+rVV10": {"a_b_c_A": [5.691, 5.018, 5.256], "volume_per_cation_site_A3": 37.52, "by_element": {"La": {"coordination": 5.6, "bond_A": 2.36, "bader_charge_e": 2.15}, "Hf": {"coordination": 5.6, "bond_A": 2.076, "bader_charge_e": 2.72}, "O": {"coordination": 2.7, "bond_A": 2.089, "bader_charge_e": -1.37}}, "mean_anion_shifts_from_fluorite_A": {"tetragonal_along_a": 0.541, "polar_along_c": -0.032, "antipolar_along_c": 0.362}}, "gap_eV": {"r²SCAN+rVV10": 3.66, "HSE06": 4.7}}}, "across the cation planes": {"motion": "The threefold oxygens go on through a plane of cations, by the Pbcm structure. That moves charge the opposite way to the other two routes.", "barrier_meV_per_formula_unit": {"r²SCAN+rVV10": 179.3, "r²SCAN": 185.4, "PBEsol": 173.6, "LDA": 178.0, "HSE06": 199.4}, "polarisation_uC_per_cm2": {"r²SCAN+rVV10": 75.5, "r²SCAN": 75.5, "PBEsol": 75.5, "LDA": 77.4}, "steepest_slope_as_a_field_there_and_back_MV_per_cm": {"r²SCAN+rVV10": [20.4, 14.0], "r²SCAN": [21.2, 14.7], "PBEsol": [20.0, 14.0], "LDA": [19.4, 14.6]}, "reversed_state's_energy_meV_per_formula_unit": {"r²SCAN+rVV10": 40.0, "r²SCAN": 40.0, "PBEsol": 34.5, "LDA": 33.5}, "r²SCAN+rVV10": {"anions'_mean_travel_against_the_cations_A": 0.841, "effective_charge_of_an_anion_over_that_travel_e": -2.0, "images": {"charge_switched_uC_per_cm2": [0.0, 6.0, 13.6, 25.3, 39.2, 54.8, 73.1, 86.1, 100.3, 113.5, 124.9, 134.5, 143.1, 150.9], "energy_meV_per_formula_unit": [0.0, 11.2, 31.9, 77.1, 134.7, 169.4, 179.3, 175.3, 155.5, 119.9, 85.5, 62.3, 46.2, 40.0], "largest_force_left_eV_per_A": 0.04}}, "top": {"r²SCAN+rVV10": {"a_b_c_A": [5.294, 5.03, 5.147], "volume_per_cation_site_A3": 34.27, "by_element": {"La": {"coordination": 6.8, "bond_A": 2.423, "bader_charge_e": 2.13}, "Hf": {"coordination": 6.1, "bond_A": 2.112, "bader_charge_e": 2.7}, "O": {"coordination": 3.0, "bond_A": 2.117, "bader_charge_e": -1.36}}, "mean_anion_shifts_from_fluorite_A": {"tetragonal_along_a": 0.32, "polar_along_c": 0.627, "antipolar_along_c": 0.634}}, "gap_eV": {"r²SCAN+rVV10": 3.71, "HSE06": 4.81}}}}, "easiest_uniform_route": {"r²SCAN+rVV10": "with the layers changing roles", "HSE06": "with the layers changing roles", "note": "r²SCAN+rVV10 counts the second band with the layers changing roles. The other methods have only the first bands."}, "lowest_free_path_found": {"search": "PET-MAD relaxed 8 paths, towards 2 reversed states. The one that was kept, by its r²SCAN+rVV10 top, began as the route with the layers changing roles, taken as a moving front. It has 3 high summits in PET-MAD, of which r²SCAN+rVV10 refined 3. No path began from the second, lower band with the layers changing roles, which might have led to a lower one.", "barrier_meV_per_formula_unit": {"r²SCAN+rVV10": 33.2, "r²SCAN": 30.7, "PBEsol": 33.1, "LDA": 39.2, "HSE06": 31.1}, "r²SCAN+rVV10": {"barrier_eV_per_cell": 1.06, "barrier_over_the_lowest_uniform_one": 0.77, "rows_of_oxygen_at_the_top": {"under a fifth of the way": 0, "on their way": 1, "over four fifths of the way": 15}}, "top": {"r²SCAN+rVV10": {"a_b_c_A": [5.29, 5.112, 5.148], "volume_per_cation_site_A3": 34.81, "by_element": {"La": {"coordination": 6.4, "bond_A": 2.387, "bader_charge_e": 2.13}, "Hf": {"coordination": 6.3, "bond_A": 2.12, "bader_charge_e": 2.72}, "O": {"coordination": 3.2, "bond_A": 2.133, "bader_charge_e": -1.37}}, "mean_anion_shifts_from_fluorite_A": {"tetragonal_along_a": 0.35, "polar_along_c": -0.229, "antipolar_along_c": 0.253}}, "gap_eV": {"r²SCAN+rVV10": 4.05, "HSE06": 5.13}}}, "changes": {"from": "HfO2 with La on 12.5% of the cation sites and compensating vacancies on 3.12% of the O sites, stress-free", "the barrier to uniform reversal across the cation planes, in meV per formula unit": {"r²SCAN+rVV10": -5.6, "r²SCAN": -3.2, "PBEsol": -4.6, "LDA": -7.1, "HSE06": -1.0, "methods_agree_on_the_sign": "too close to tell", "note": "The other case's record lists a doubt on this."}, "the barrier on the lowest free path found, in meV per formula unit": {"r²SCAN+rVV10": -55.6, "r²SCAN": -56.1, "PBEsol": -51.4, "LDA": -52.9, "HSE06": -56.9, "methods_agree_on_the_sign": "yes", "note": "The other case's record lists a doubt on this. The two paths lead to different reversed states, by different routes, which the methods can rank differently."}, "the polarisation that reverses across the cation planes, in μC/cm²": {"r²SCAN+rVV10": 1.3, "r²SCAN": 0.6, "PBEsol": 1.0, "LDA": 2.4, "methods_agree_on_the_sign": "yes", "note": "The other case's record lists a doubt on this."}}, "r²SCAN+rVV10_structure_at_the_top_with_the_layers_changing_roles": {"cell_A": [[11.382, 0.0, 0.0], [0.0, 10.036, 0.0], [0.0, 0.0, 10.511]], "fractional_positions": {"La": "0.0148 0.0016 0.0217; 0.2635 0.2566 0.5136; 0.2457 0.5022 0.2645; 0.7424 0.0128 0.7795", "Hf": "0.0388 0.9888 0.5126; 0.9689 0.2572 0.2623; 0.9774 0.2437 0.7403; 0.0462 0.5160 0.0262; 0.0142 0.5148 0.5226; 0.9699 0.7478 0.2732; 0.9627 0.7461 0.7659; 0.2225 0.9991 0.2615; 0.2163 0.9932 0.7687; 0.2859 0.2450 0.0060; 0.2186 0.5014 0.7659; 0.2930 0.7550 0.0094; 0.2835 0.7571 0.5233; 0.5341 0.9939 0.0152; 0.5377 0.0072 0.5207; 0.4703 0.2418 0.2575; 0.4699 0.2495 0.7636; 0.5317 0.4971 0.0151; 0.5306 0.5000 0.5157; 0.4694 0.7598 0.2729; 0.4745 0.7502 0.7600; 0.7177 0.9989 0.2684; 0.7605 0.2646 0.0422; 0.7820 0.2530 0.5081; 0.7153 0.5074 0.2697; 0.7176 0.4994 0.7623; 0.7802 0.7433 0.0190; 0.7745 0.7490 0.5165", "O": "0.1897 0.1112 0.1033; 0.0813 0.1198 0.3537; 0.1741 0.0878 0.6040; 0.0777 0.1107 0.8310; 0.0817 0.3798 0.1668; 0.0889 0.3756 0.6475; 0.1669 0.3766 0.9174; 0.1770 0.6196 0.0913; 0.0743 0.6097 0.3694; 0.1786 0.6036 0.5997; 0.0680 0.5987 0.8504; 0.0850 0.8737 0.1981; 0.1836 0.8898 0.4294; 0.0773 0.8677 0.6724; 0.1794 0.8719 0.9203; 0.4327 0.1300 0.0975; 0.3340 0.1337 0.3379; 0.4309 0.1393 0.6035; 0.3267 0.1313 0.8473; 0.3482 0.3528 0.1538; 0.4262 0.3794 0.4050; 0.3343 0.3723 0.6901; 0.4327 0.3581 0.9255; 0.4264 0.6296 0.1115; 0.3375 0.6587 0.3674; 0.4296 0.6378 0.6016; 0.3261 0.6332 0.8506; 0.3322 0.8628 0.1732; 0.4330 0.8720 0.4314; 0.3302 0.8600 0.6818; 0.4314 0.8565 0.9242; 0.6802 0.1019 0.1028; 0.5807 0.1127 0.3525; 0.6790 0.1234 0.5933; 0.5739 0.1195 0.8666; 0.5976 0.3679 0.1657; 0.6790 0.3903 0.4277; 0.5793 0.3841 0.6749; 0.6805 0.3950 0.9260; 0.6740 0.6108 0.1088; 0.5790 0.6166 0.3571; 0.6717 0.6121 0.6058; 0.5739 0.6076 0.8541; 0.5784 0.8892 0.1858; 0.6818 0.8892 0.4292; 0.5777 0.8842 0.6741; 0.6696 0.8715 0.9446; 0.9114 0.1665 0.1076; 0.8257 0.1440 0.3459; 0.9264 0.1269 0.5991; 0.8531 0.2084 0.8742; 0.8347 0.3877 0.1739; 0.9425 0.3604 0.4266; 0.8347 0.3667 0.6658; 0.9328 0.6382 0.1120; 0.8314 0.6246 0.3690; 0.9104 0.6221 0.6222; 0.8276 0.6152 0.8704; 0.8320 0.8623 0.1779; 0.9286 0.8544 0.4318; 0.8332 0.8468 0.6667; 0.9020 0.8566 0.9081"}}, "notes_on_the_results": {"doubts": ["A force of 0.07 eV/Å is left in the top of the route with the layers changing roles.", "On the route with the layers changing roles, in r²SCAN+rVV10, r²SCAN, PBEsol and LDA, an atom ends on another site than its own, as when it fills a vacancy. That hop is part of the route's energies and of the charge that it moves.", "In r²SCAN the band with the layers changing roles settled on another way than in r²SCAN+rVV10, so its top (43.0 meV per formula unit) isn't counted as this route's barrier.", "In PBEsol the band with the layers changing roles settled on another way than in r²SCAN+rVV10, so its top (38.3 meV per formula unit) isn't counted as this route's barrier.", "In LDA the band with the layers changing roles settled on another way than in r²SCAN+rVV10, so its top (35.3 meV per formula unit) isn't counted as this route's barrier.", "In r²SCAN+rVV10 the band with the layers changing roles turns sharply at its highest image, which thus wasn't climbing when the band ended. So that barrier is only that image's height, and may be no saddle's."]}, "run_times": ["tighter r²SCAN+rVV10 relaxations of the phases in our DFT code, 5 runs (94 atoms): 71 to 103 s each on 8 vCPUs (AMD EPYC 9755).", "one route's r²SCAN+rVV10 relaxations and elastic bands in our DFT code, with starts and steps from PET-MAD, 4 runs (94 atoms): 956 to 1,436 s each on 8 vCPUs (AMD EPYC 9755).", "a search for paths with PET-MAD, and its r²SCAN+rVV10 saddles in our DFT code, 2 runs (94 atoms): 1,815 to 2,397 s each on 16 vCPUs (AMD EPYC 9755, Intel Xeon 6975P-C).", "r²SCAN+rVV10 single points in our DFT code, with a search for lower electronic states and Bader charges (94 atoms): 2,350 s on 8 vCPUs (AMD EPYC 9755).", "the phases, bands and saddle relaxed again in r²SCAN, in our DFT code, with steps from PET-MAD (94 atoms): 3,776 s on 8 vCPUs (AMD EPYC 9755).", "tighter r²SCAN relaxations of the phases in our DFT code (94 atoms): 346 s on 8 vCPUs (AMD EPYC 9755).", "r²SCAN single points in our DFT code, with a search for lower electronic states (94 atoms): 1,065 s on 8 vCPUs (AMD EPYC 9755).", "the phases, bands and saddle relaxed again in PBEsol, in our DFT code, with steps from PET-MAD (94 atoms): 3,518 s on 8 vCPUs (AMD EPYC 9755).", "tighter PBEsol relaxations of the phases in our DFT code (94 atoms): 342 s on 8 vCPUs (AMD EPYC 9755).", "PBEsol single points in our DFT code, with a search for lower electronic states (94 atoms): 228 s on 8 vCPUs (AMD EPYC 9755).", "the phases, bands and saddle relaxed again in LDA, in our DFT code, with steps from PET-MAD (94 atoms): 3,931 s on 8 vCPUs (AMD EPYC 9755).", "tighter LDA relaxations of the phases in our DFT code (94 atoms): 169 s on 8 vCPUs (AMD EPYC 9755).", "LDA single points in our DFT code, with a search for lower electronic states (94 atoms): 247 s on 8 vCPUs (AMD EPYC 9755).", "HSE06 single points in our DFT code, with a search for lower electronic states, 2 runs (94 atoms): 75 to 83 s each on one H100.", "r²SCAN+rVV10 single points in our DFT code, with a search for lower electronic states and Berry phases (94 atoms): 2,470 s on 8 vCPUs (AMD EPYC 9755).", "r²SCAN single points in our DFT code, with a search for lower electronic states and Berry phases (94 atoms): 2,003 s on 8 vCPUs (AMD EPYC 9755).", "PBEsol single points in our DFT code, with a search for lower electronic states and Berry phases (94 atoms): 673 s on 8 vCPUs (AMD EPYC 9755).", "LDA single points in our DFT code, with a search for lower electronic states and Berry phases (94 atoms): 532 s on 8 vCPUs (AMD EPYC 9755).", "r²SCAN+rVV10 single points in our DFT code, with a search for lower electronic states (94 atoms): 251 s on 8 vCPUs (AMD EPYC 9755)."]}